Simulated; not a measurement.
{"formula": "ReB4", "space_group": "P6_3/mmc", "property": "relaxed structure and ground state", "method": {"name": "vdW-DF-cx", "program": "VASP 6.6.1", "in_general": "The crystal is relaxed with density functional theory in VASP, a plane-wave PAW code, using vdW-DF-cx, a nonlocal van der Waals functional, with spin. DFT starts from a learned potential's guess (PET-MAD or PET-OMat) where that lies near the starting structure, and from the starting structure too where the guess goes far. A few collinear magnetic orders are tried wherever a moment survives, and the relaxation keeps the starting symmetry unless such an order lowers it. All this is at 0 K, for perfectly ordered crystals, without zero-point energy, spin–orbit coupling or a Hubbard U. VASP gives the energies, forces and stresses, and our own optimiser moves the atoms and the cell, with the stress corrected for the finite cutoff."}, "structure": {"cell": {"a": 2.928, "c": 10.825}, "sites": [["Re", "2c", "1/3", "2/3", 0.25], ["B", "4f", "1/3", "2/3", 0.042], ["B", "4f", "1/3", "2/3", 0.6157]], "relaxed_in": "vdW-DF-cx", "starting_structure": "a guess, made by putting its elements into the structure of WB4 from the Open Quantum Materials Database", "before_relaxation": {"space_group": "P6_3/mmc", "cell": {"a": 2.951, "c": 10.999}, "sites": [["Re", "2c", "1/3", "2/3", 0.25], ["B", "4f", "1/3", "2/3", 0.0454], ["B", "4f", "1/3", "2/3", 0.6109]]}}, "values": {"volume_Å3_per_atom": 8.03, "density_g_per_cm3": 9.48, "formation_energy_eV_per_atom": -0.2, "band_gap_eV": 0.0, "magnetic_order": "none"}, "notes_on_the_results": {"notes": ["Relaxed ReB₄: space group P6_3/mmc, 10 atoms in the primitive cell, 8.03 Å³ per atom, 9.48 g/cm³", "Neighbours: Re has 8 B (6 at 2.23 and 2 at 2.25 Å) and 6 Re at 2.93 Å. B1 has 7 B (1 at 1.71, 3 at 1.87 and 3 at 1.92 Å) and 1 Re at 2.25 Å. B2 has 4 B (1 at 1.71 and 3 at 1.87 Å) and 3 Re at 2.23 Å.", "Formation energy: −0.200 eV per atom, from hcp Re (space group P6_3/mmc) and α-rhombohedral B (space group R-3m).", "Magnetism: no moments survive from a start with parallel spins.", "Band gap (vdW-DF-cx): none, so it is a metal. The density of states at the Fermi level, averaged over about 0.1 eV, is 0.20 per eV per atom."]}, "run_times": {"this_calculation": ["The learned potential PET-MAD, first guess at the structure, which DFT may not use (10 atoms): 10 s on 4 vCPUs (AMD EPYC).", "VASP, vdW-DF-cx single point, 2 runs (10 atoms): 23 s (72 k-points, spin-polarised, light settings) and 49 s (784 k-points) on 16 vCPUs (AMD EPYC).", "The learned potential PET-OMat, finite-difference Hessian to precondition DFT's relaxation, 2 runs (10 atoms): 8 to 10 s each on 4 vCPUs (AMD EPYC).", "VASP, vdW-DF-cx relaxation, 2 runs (10 atoms): 1.9 min (300 k-points, 4 steps) and 5.6 min (784 k-points, 3 steps) on 16 vCPUs (AMD EPYC).", "VASP, vdW-DF-cx single point with band energies (10 atoms, 676 k-points, bands at 125 k-points): 12 min on 16 vCPUs (AMD EPYC).", "Together these used 5.7 vCPU-hours."]}}